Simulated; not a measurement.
{"formula": "MoMnP", "space_group": "Pnma", "property": "magnetocrystalline anisotropy and orbital moments", "method": {"name": "r²SCAN with spin–orbit coupling, in the projected form, by second variation, summed by tetrahedra, without the spins' canting", "program": "dft", "known_error": "On 20 ferromagnetic metals in our tests, given their measured structures and orders, it had the measured easy direction for 16 and the anisotropy constant within a factor of two for 10, but another order can reverse its sign. r²SCAN has no unique form for spins that can tilt. On 60 random magnets with small cells, in the DFT code but with smearing, older PAW data and coarser k-meshes, the spin–orbit part in its multicollinear form, which we trust less, differed from the projected form's by a median of 21%, and had the other sign for 6."}, "notes": ["The anisotropy is for 0 K, and includes the dipolar energy. We haven't tested the orbital moments against measurements.", "The remaining notes are on the crystal's structure and ground state.", "r²SCAN can give a metal moments that are too large, or that the real one lacks, and can choose the wrong order."], "values": {"anisotropy_constant_MJ_per_m3": 0.43, "anisotropy_energy_meV_per_magnetic_atom": 0.1, "easy_axis": "c", "hard_axis": "a", "direction_is_clear_of_the_k_point_error": true, "orbital_moments_μB": {"spins along c": {"Mo": -0.008, "Mn": 0.03}, "spins along b": {"Mo": 0.0, "Mn": 0.04}}}, "structure": {"cell": {"a": 5.844, "b": 3.699, "c": 7.053}, "sites": [["Mo", "4c", 0.0412, 0.25, 0.1687], ["Mn", "4c", 0.1385, 0.25, 0.5544], ["P", "4c", 0.2524, 0.25, 0.8664]], "relaxed_in": "r²SCAN", "starting_structure": "a calculated one, made by putting other elements into a structure from the Materials Project or the Crystallography Open Database and relaxing it with the learned potential PET-OMat"}, "ground_state": {"method": "r²SCAN", "program": "dft", "energy_above_hull_meV_per_atom": 9, "magnetic_order": "antiferromagnetic"}, "notes_on_the_results": {"notes": ["In the calculated order, spins are parallel out to 3.70 Å, and opposed in all of the Mn–Mn pairs at 4.02 Å and in all at 4.19 Å. The real crystal's pattern can be another.", "Spin–orbit coupling is added to the collinear state by second variation. In r²SCAN the spin moments within atomic spheres are Mo ±0.40, Mn ±2.32 μB. The magnetic atoms are taken to be those of Mn.", "The easiest direction is c. Spins along b cost 0.103 meV per magnetic atom more, and along a, the hardest, 0.186. The barrier between the first two is K = 0.43 MJ/m³, to within about 0.02 from the k-points and how they are summed.", "In meV per magnetic atom, the energy along b less that along c is made of +0.179 from spin–orbit coupling in second variation with smearing, +0.002 from removing the smearing and −0.078 from the dipolar fields between the atoms (without a sample's shape). Half the change in each element's spin–orbit energy is Mo +0.119, Mn +0.061, P −0.001. That splits what two elements cause together equally between them, and would add up to the first part if second order were exact.", "Orbital moments are means over a site's atoms, projected on orthogonalised (Löwdin) atomic orbitals, in second variation, and positive where parallel to the atom's spin.", "The dipolar part is summed over the spin density of the run without spin–orbit coupling. It leaves out each atom's field on itself, taking an atom to be all the points that lie nearest to it. With touching spheres as the atoms, it would be −0.079 meV per magnetic atom, in place of −0.078.", "In its projected form, r²SCAN sees the spin density only along the direction that is being tested, so a tilt of the spins away from that direction has no exchange field. Symmetry lets the spins cant when they lie along some of these directions. The projected form leaves out the energy of that canting, which can exceed the whole anisotropy, and reverse its sign.", "The finest k-mesh has 2,048 points. The directions' energies are summed on it by tetrahedra, which have no smearing but converge more slowly with the k-mesh. The density, the spin and orbital moments and the elements' shares have a Gaussian smearing of 0.1 eV. The PAW data and the cutoff, of 528 eV, are the defaults of the DFT code."]}, "run_times": {"this_property": ["r²SCAN single point (12 atoms, 256 k-points, spin-polarised): 20 s on 8 vCPUs (Intel Xeon).", "NumPy and SciPy, dipolar sum over the spin density: 4 s on 8 vCPUs (Intel Xeon).", "r²SCAN single point with force-theorem magnetic anisotropy, continued from the converged state (12 atoms, 256 k-points, 2,048-point k-mesh for the non-self-consistent bands, spin-polarised): 2.8 min on 8 vCPUs (Intel Xeon).", "Together these used 26 vCPU-minutes."]}}